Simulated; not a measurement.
{"formula": "LiYF4", "space_group": "I4_1/a", "property": "the gap in a hybrid that is tuned to an exact condition in this crystal", "method": {"name": "an optimally tuned hybrid, starting from the crystal as relaxed in r²SCAN", "program": "Our DFT code; Quantum ESPRESSO 7.5 and the patched development version 8.0dev_s227 for the tuning; Wannier90 4.0.3", "run_in": "an optimally tuned hybrid with spin–orbit coupling", "in_general": "It is a PBE-based variant of Wing et al.'s hybrid (arXiv:2012.03278). Exact exchange has a share 1/ε∞ at long range. At short range it is tuned until removing an electron from a valence Wannier function costs its level's depth. Elements beyond Ni bring spin–orbit coupling. On 16 simple solids' measured cells, ours missed measured gaps by 0.13 eV on average, 0.4 at worst, allowing for omitted zero-point motion. Quantum ESPRESSO gives the energies, Wannier90 the function, pydefect the images' term and our DFT code the bands. Our own scripts find the share and the function's level and spread, and take spin–orbit coupling and off-mesh edges from a simpler hybrid.", "caveats": ["With r²SCAN's permittivity in place of a hybrid's, this version's gaps lay 0.1 eV under the published method's on average in 16 solids, and 0.3 eV under at most."]}, "notes": ["The crystal as relaxed in r²SCAN was calculated, with no atom moved, in a hybrid based on PBE whose share of exact exchange changes smoothly with the distance between electrons, from one value to another, and is half-way at 1.3 Å. That distance, set by a range parameter of 0.2 per bohr, is held fixed. Quantum ESPRESSO and Wannier90 tuned the share, and our DFT code gave the bands.", "The share at short range was tuned on a Wannier function of the topmost isolated valence bands (12 per formula unit), the one whose mean level was highest in a first trial. Its centre is at F, and its spread is 0.59 Å².", "This is the gap of a rigid lattice. Zero-point motion narrows MgO's by 0.5 eV and LiF's by 1.2 (Miglio et al., arXiv:2011.12765; Engel et al., arXiv:2205.04265)."], "values": {"band_gap_by_the_optimally_tuned_hybrid_in_eV": 13.44, "excess_of_the_least_direct_gap_over_the_band_gap_by_the_optimally_tuned_hybrid_in_eV": 0, "tuned_share_of_exact_exchange_at_short_range_in_%": 44.8, "spread_of_the_Wannier_function_that_it's_tuned_on_in_Å²": 0.59}, "structure": {"origin_choice": 2, "cell": {"a": 5.158, "c": 10.728}, "sites": [["Li", "4a", 0, 0.25, 0.125], ["Y", "4b", 0, 0.25, 0.625], ["F", "16f", 0.1636, 0.0306, 0.7941]], "relaxed_in": "r²SCAN", "starting_structure": "a measured one from the Crystallography Open Database"}, "notes_on_the_results": {"notes": ["At long range the share is 44.5%, the inverse of the electronic permittivity, which by perturbation theory in r²SCAN is 2.24, the mean of the principal values 2.22, 2.22 and 2.30.", "In exact theory, taking an electron out of the highest filled level costs just that level's depth. A solid's bands are too spread out to show whether a hybrid obeys this, so it is asked of the function. In a cell of 60 atoms, with 1.04 eV added for the hole's periodic images, taking the electron out cost 0.41 eV more than the depth at a share of 38%, and 0.01 eV less than the depth at a share of 45%. A straight line through those gives the tuned share, 44.8%. An error of a tenth in the images' term would move that by 1.7 points.", "Band gap in the tuned hybrid, with spin–orbit coupling: 13.44 eV, direct, at Γ. Without the coupling the band gap is 13.46 eV."]}, "run_times": {"this_calculation": ["Our DFT code, r²SCAN DFPT permittivity and Born charges with their ground state (12 atoms, 75 k-points): 15 s on 16 vCPUs (AMD EPYC).", "pydefect, image-charge correction: 3 s on 4 vCPUs (AMD EPYC).", "Our DFT code, PBE-based global hybrid single point with band energies (12 atoms, 32 k-points, bands at 5 k-points): 23 s on 16 vCPUs (Intel Xeon).", "Our DFT code, range-separated hybrid single point (12 atoms, 32 k-points): 7 s on 16 vCPUs (AMD EPYC).", "Our DFT code, r²SCAN+SOC single point with band energies (12 atoms, 4×4×4 k-mesh, with a search for the band edges over many further k-points): 54 s on 16 vCPUs (AMD EPYC).", "Our DFT code, PBE-based global hybrid+SOC single point (12 atoms, 32 k-points): 32 s on 16 vCPUs (AMD EPYC)."]}}